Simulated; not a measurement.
{"step": "TiBr4* → TiBr3* + Br*", "covered_by": "N(CH3)2*, 5 in the cell, or 3.7 a nm²", "face": "C54-TiSi₂(111)", "about": "Part of a network of reactions for the thermal atomic layer deposition of TiSi2 on itself. The slab was cut from the crystal at rev-vdW-DF2's lattice (a = 4.805, b = 8.267, c = 8.541 Å), and is 6.9 Å thick, with its lowest 42% of atoms held and Si outermost. In rev-vdW-DF2 it had the lowest surface energy of 26 endings of 9 low-index faces that aren't polar, each in its smallest cell, at chemical potentials midway between those of the film's equilibria with its two neighbouring solids. In rev-vdW-DF2's tests of this slab with Cl, CO and an adatom, a finer k-mesh than the energies' moved an energy of adsorption by up to 0.01 eV (1.1%), a wider cell (where the site was the same) by 0.006 eV (0.5%), and more held layers by 0.04 eV (3.5%), where the percentages are of those energies' mean size. The film is taken to be this form of the crystal, though it may grow in another, or be amorphous.", "method": "Plane-wave PAW DFT in our DFT code. rev-vdW-DF2 made the structures and vibrations, from starts that learned potentials proposed, and r²SCAN+rVV10, optB88-vdW and RPBE are single points on those structures. optB88-vdW is close kin to rev-vdW-DF2, so their agreement shows little. RPBE has no dispersion, so it binds large fragments too weakly, to the slab and to each other. A star marks what is adsorbed. Energies are electronic, with no zero-point energy unless they say so. PET-MAD ran with D3 dispersion. The slab is Ti24Si48, with its lowest 30 atoms held, in a cell of 1.36 nm² by 25 Å, with a dipole correction. Its k-mesh is 2×2 shifted for structures and 3×3 for energies, which are extrapolated from a Gaussian smearing of 0.2 eV. Each energy had a search for lower electronic states. rev-vdW-DF2's also tested for a magnet, and the other methods have spin only where it found one. In a bond or a structure the slab's atoms are marked (s) and the layer's (l), and z is from the slab's highest atom under the layer alone. Atoms count as bonded within 1.22 times the sum of their covalent radii plus 0.1 Å, and hollows of different stacking aren't told apart. Wavenumbers are with the slab held still, so by the reduced mass the stretch of a bond to one of its atoms is too low, by up to about half where that atom is much the lighter. The layer is held still too, so the stretch of a heavy atom's bond to one of its light atoms can be several times too low. The layer's copies are spectators, and whatever the equation names is added to them. Every structure has that same count, which stay whole on the slab but are arranged anew, and its energy is taken against the layer alone, as its own search arranged it, which needn't be the lowest way. What is added can squeeze the spectators into the rest of a small cell, which can cost more than on a wide face at this coverage. Only a metal atom that is added, bare or in a complex, may bond to spectators, and not if one of its ligands is their like. Any other bond to one counts as another species, and so as another step. Whether such a layer would form, or last at a process's temperature, isn't tested here. Each reactant and product is at its lowest found, in a cell of its own with the whole layer. But TiBr4* was sought by landing the free molecule, so a lower form may lie behind a barrier. A path may pass through such a form, and the values still count from the given one.", "the_layer_alone_in_rev-vdW-DF2": {"copies_by_their_bonds": {"N to 1 Si and 1 Ti": 3, "N to 1 Si": 2}}, "search": "The learned potential PET-MAD began 18 scans and 40 guesses with the bonds half made, tried tops in 64 further arrangements of the spectators, and refined the lowest. DFT tried 2 of its lowest paths, and a lower one may exist. Moves between sites, of the spectators too, are taken to be faster than the step.", "known_errors": ["Against 15 barriers of small molecules on Ru, Rh, Ir and NiAl, derived from measurements (three are those of functionals that match molecular beams, one of them RPBE), the mean absolute error was 0.41 eV (46% of the mean size) in rev-vdW-DF2, 0.50 (55%) in r²SCAN+rVV10, 0.35 (39%) in optB88-vdW and 0.16 (18%) in RPBE. On average rev-vdW-DF2 put the 7 from the gas 0.56 eV (77%) too low, the 5 splittings on the surface 0.29 eV (31%) too low and the 3 recombinations 0.28 eV (22%) too high. In rev-vdW-DF2, 29 differences between them of over 0.2 eV (0.87 on average) were 58% off, and 86% had the right sign. So rev-vdW-DF2 missed our pass mark (0.2 eV and 25%, with differences under 50% off and 85% right in sign). RPBE met it. Trends between faces are barely tested. No measured case had a halogen, a precursor or a large ligand, or was on Mo or a silicide.", "In all 26 whole reactions that were checked against tabulated enthalpies (of metal halides, carbonyls and RuO₄), all four methods put the way from the gaseous precursor to the film too far uphill, by a mean 1.6 to 1.9 eV a molecule (47% to 57% of the mean size). Their spread doesn't show this error, and how it's shared among the steps is unknown.", "That check is of clean faces. Among spectators only two values were checked, water's binding among O on Ru and CO's barrier to burning among O on Rh (with 0.44 of a layer, against the measured 0.5), and the mean absolute error was 0.18 eV (20% of the mean size) in rev-vdW-DF2, 0.33 (37%) in r²SCAN+rVV10, 0.18 (21%) in optB88-vdW and 0.27 (30%) in RPBE. These are too few for a pass.", "A lower arrangement may exist. A fragment that is no step's reactant has seldom had such a start.", "Of 161 random states and tops on covered faces, a search twice as long from another seed found one lower by over 0.1 eV for 29 (18%), by 1.12 eV at most, and only a higher one for 25. It found one for 1 of the 2 that had none.", "In 14 random cases with no spin in the narrower cells, VASP's r²SCAN+rVV10 gave the saddles' heights over their two ends within 0.008 eV of this program's on average (1.0% of their mean size), and 0.04 eV at worst."], "outcome": "On the lowest proposed path DFT found no saddle, and its start relaxed straight to the products. The top is no stationary point: DFT relaxed it with its reacting coordinates held where PET-MAD's path was highest, and with springs on any other bond within the adsorbate that was about to part.", "top_above_the_reactants_eV": {"covered": {"rev-vdW-DF2": 1.24, "r²SCAN+rVV10": 1.37, "optB88-vdW": 1.26, "RPBE": 2.74, "range": "1.50 eV, 91% of their mean size (0.13 eV without RPBE)"}, "clean": {"rev-vdW-DF2": 0.22, "r²SCAN+rVV10": 0.26, "optB88-vdW": 0.23, "RPBE": 0.14}}, "top_above_the_free_molecule_eV": {"covered": {"rev-vdW-DF2": 0.53, "r²SCAN+rVV10": 0.55, "optB88-vdW": 0.35, "RPBE": 2.75, "range": "2.40 eV, 230% of their mean size (0.20 eV without RPBE)", "signs": "agree"}, "clean": {"rev-vdW-DF2": -0.77, "r²SCAN+rVV10": -0.71, "optB88-vdW": -0.75, "RPBE": 0.68}}, "entrance": {"about": "A rough estimate of what it costs to get through the layer. PET-MAD pressed the molecule through the layer onto the slab and lifted it off in several ways, and DFT relaxed only the highest point of the lowest one or two, with the height of its centre held and springs that keep its bonds from stretching far, which can raise it. A point whose layer then moved by over 0.8 Å is passed over, so the easiest way in may be lower. It lay 2.8 Å from the slab. That is no saddle, it includes any rearranging of the layer, and the factor has no entropy. In rev-vdW-DF2 it takes 0.6 eV/Å to hold it there, so it's on a steep slope, and the top lies elsewhere. The layer moved by up to 0.3 Å in that relaxation, so a point further in may lie higher.", "above_the_free_molecule_eV": {"rev-vdW-DF2": 0.41, "r²SCAN+rVV10": 0.24, "optB88-vdW": 0.2, "RPBE": 2.51, "range": "2.31 eV, 275% of their mean size (0.21 eV without RPBE)", "signs": "agree"}, "°C": [200, 300, 400], "log10_Boltzmann_factor": {"rev-vdW-DF2": [-4.3, -3.6, -3.1], "r²SCAN+rVV10": [-2.6, -2.1, -1.8], "optB88-vdW": [-2.2, -1.8, -1.5], "RPBE": [-26.8, -22.1, -18.8], "range": [24.6, 20.3, 17.3], "range_without_RPBE": [2.1, 1.8, 1.6]}}, "rates": {"about": "By transition-state theory, at kT/h over the highest in free energy of the top and the two sides, with no tunnelling, diffusion or count of equivalent paths. Where two fragments meet, a constant is per site, and is to be multiplied by both coverages. The adsorbate's atoms vibrate harmonically on a rigid slab, with imaginary modes and those under 50 cm⁻¹ raised to that, which understates the entropy of what is loosely bound. They leave out the layer's own vibrations and the entropy of its arrangements. The products apart have no energy here, so no rise to them is counted.", "°C": [200, 300, 400], "forward": {"rev-vdW-DF2_zero_point_change_to_the_top_eV": -0.01, "rev-vdW-DF2_prefactor_over_the_top_at_300_°C_per_s": "3.5e+11", "log10_rate_constant_per_s": {"rev-vdW-DF2": [-1.6, 0.7, 2.3], "r²SCAN+rVV10": [-3.0, -0.4, 1.4], "optB88-vdW": [-1.8, 0.5, 2.2], "RPBE": [-17.6, -12.5, -8.9], "range": [16.0, 13.2, 11.2], "range_without_RPBE": [1.4, 1.1, 0.9]}}, "from_the_gas": {"about": "Of an ideal gas that is trapped at every collision, and then either leaves or takes this step, on 15 sites a nm². It assumes a free way to where the path begins, which may be a ready hole in the layer, so the real chance may be orders of magnitude lower, as by the entrance's factor.", "collisions_per_site_and_s_at_10_Pa": [4200.0, 3800.0, 3500.0], "log10_chance_per_collision_if_the_way_in_is_free": {"rev-vdW-DF2": [-11.1, -9.9, -9.0], "r²SCAN+rVV10": [-11.3, -10.1, -9.2], "optB88-vdW": [-9.1, -8.3, -7.7], "RPBE": [-34.7, -29.4, -25.6], "range": [25.6, 21.1, 17.9], "range_without_RPBE": [2.2, 1.8, 1.5]}}}, "in_rev-vdW-DF2": {"apart": {"TiBr4*": "it lies clear of the slab"}, "along_the_path": {"top": {"eV_against_the_top_on_the_structures_mesh": 0.0, "parting_Ti1–Br3_Å": 3.02, "bonded": "Ti to 1 Si; Br to 1 Si and 2 Ti"}, "after": {"eV_against_the_top_on_the_structures_mesh": -0.06, "parting_Ti1–Br3_Å": 3.76, "bonded": "Ti to 1 Si; Br to 1 Si and 2 Ti"}}, "at_the_top": {"bonds_to_the_slab_Å": {"Ti1–Si(s)": [2.59], "Br3–Ti(s)": [2.73, 2.78], "Br3–Si(s)": [2.81]}, "own_bonds_Å": {"Ti1–Br2": 2.38, "Ti1–Br3": 3.02, "Ti1–Br4": 2.44, "Ti1–Br5": 2.38}, "bader_charge_e": -0.66, "bader_charges_e": {"Ti1": 1.55, "Br2": -0.54, "Br3": -0.61, "Br4": -0.55, "Br5": -0.5}, "work_function_eV": {"the_layer_alone": 3.29, "with_it": 4.2}, "wavenumbers_cm-1": "19 28 46 54 58 65 75 102 104 112 134 139 267 293 324", "to_the_nearest_spectators_Å": ["Br4–H(l) 2.68", "Br5–H(l) 2.70", "Br3–H(l) 2.76"], "structure_Å": "Ti1 0.00 0.00 2.29; Br2 1.04 2.13 2.54; Br3 1.55 -1.95 0.58; Br4 0.94 -1.57 3.90; Br5 -2.00 0.27 3.54; Si(s) -1.02 -0.05 -0.09; Ti(s) 0.68 -1.30 -1.99; Ti(s) 3.59 -2.09 -1.23; Si(s) 2.41 -4.58 0.10; H(l) 3.11 -2.82 2.94; H(l) -3.42 2.43 2.75; H(l) 3.32 -0.68 2.27"}}, "notes": ["TiBr4* is bound differently on the clean face (Ti to 2 Si and 1 Ti; Br to 1 Ti (×2)), so the two faces' values are of unlike states."], "doubts": ["Some of these results are doubtful; see the notes after them."], "notes_on_the_results": {"doubts": ["In rev-vdW-DF2 1 of 5 starts of TiBr4* didn't stay as they were. The lowest of those moved an atom of the surface by 2.0 Å, 1.09 eV above the given state.", "In rev-vdW-DF2 1 of 5 starts of TiBr4* on the clean face didn't stay as they were. The lowest of those became TiBr3* + Br*, 0.01 eV below the given state, which may be short-lived.", "The top, with the layer, moves an atom of the slab by about 1.16 Å, so it doesn't simply lie on the face as that was cut.", "Another path has a saddle in rev-vdW-DF2, at +0.58 eV from this top."]}, "run_times": ["a search for a fragment's layers with the learned potential PET-MAD (180 atoms): 5,243 s on 16 vCPUs (AMD EPYC).", "anneals by molecular dynamics, and relaxations with a learned potential, and not DFT (117 atoms): 127 s on one shared H100.", "relaxations with a learned potential, and not DFT (117 atoms): 2 s on one shared H100.", "rev-vdW-DF2 relaxation of a slab in our DFT code, 5 runs (117 atoms): 136 to 351 s each on 16 vCPUs (AMD EPYC, Intel Xeon).", "rev-vdW-DF2 single point on a slab in our DFT code, with a search for lower electronic states, 3 runs (117 to 122 atoms): 78 to 1,203 s each on 16 vCPUs (AMD EPYC, Intel Xeon).", "a search for a fragment's poses with the learned potential PET-MAD (77 atoms): 675 s on 16 vCPUs (AMD EPYC).", "a search for a step's saddles with the learned potential PET-MAD, 2 runs (77 to 122 atoms): 1,013 to 2,100 s each on 16 vCPUs (AMD EPYC).", "a search for a fragment's poses among spectators with the learned potential PET-MAD (122 atoms): 2,127 s on 16 vCPUs (Intel Xeon).", "rev-vdW-DF2 search for a saddle and its ends in our DFT code, with the learned potential PET-MAD choosing the steps (122 atoms): 676 s on 16 vCPUs (AMD EPYC).", "r²SCAN+rVV10 single point on a slab in our DFT code, with a search for lower electronic states, 2 runs (117 to 122 atoms): 128 to 179 s each on 16 vCPUs (AMD EPYC).", "optB88-vdW single point on a slab in our DFT code, with a search for lower electronic states, 2 runs (117 to 122 atoms): 46 to 63 s each on 16 vCPUs (AMD EPYC).", "RPBE single point on a slab in our DFT code, with a search for lower electronic states, 2 runs (117 to 122 atoms): 45 to 49 s each on 16 vCPUs (AMD EPYC).", "rev-vdW-DF2 force constants of an adsorbate by finite differences in our DFT code (122 atoms): 517 s on 16 vCPUs (Intel Xeon)."]}